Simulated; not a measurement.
{"molecule": "RuO2Cl2", "what": "How dichlorodioxoruthenium ionises, takes up an electron and breaks into ions, in the gas", "formula": "Cl2O2Ru", "about": "Each species is calculated as one molecule in vacuum, in its lowest form found. Molecules are chosen to fill series, and some have never been made.", "series": ["The ions of MO2Cl2, in the gas", "The ions of RuO2X2, in the gas", "The ions of RuOₙCl2, in the gas", "The ions of RuO2Clₙ, in the gas", "Ions by the loss of O from MO2Cl2, in the gas", "Ions by the loss of O from RuO2X2, in the gas", "Ions by the loss of O from RuO2Clₙ, in the gas", "Ions by the loss of Cl from MO2Cl2, in the gas", "Ions by the loss of X from RuO2X2, in the gas", "Ions by the loss of Cl from RuOₙCl2, in the gas"], "method": {"program": "PySCF 2.15.1, with density fitting. Our own code converges most of its orbitals, by direct minimisation, moves the atoms, and does some of its sums in a faster order.", "structures": "Relaxed in ωB97X-D3(BJ) and def2-TZVP (def2-SVP on C and H past 12 atoms), with core potentials beyond Kr, and with diffuse s and p functions for an anion. Differences of its forces gave the harmonic vibrations. Hirshfeld's charges and spins rest on spherical, spin-restricted Hartree–Fock atoms in their ground configurations, with fractional fillings.", "search": "A neutral's shapes, conformers and spins were searched with the learned potential OrbMol-v2, and then with DFT. Each ion was relaxed in its likely spins, first in def2-SVP, from the neutral's structure, from forms that the potential proposed and, with up to 8 atoms, from stretched and bent ones. It's the lowest form that any start reached, even if its bonds changed. Other isomers weren't searched for, and may lie lower.", "energies": "Differences of single points on those structures, with all electrons and scalar relativity (X2C), in x2c-TZVPPall with diffuse s, p and d functions (on H, x2c-TZVPall with a diffuse s). Each electronic state is the lowest found in ωB97X-D3(BJ), and the other methods start from it. Open shells are unrestricted, and so is a singlet where that was found to lower it. The main method is ωB97M-V, whose VV10 term is added after convergence, and B2GP-PLYP is a double hybrid. Each species has the spin that is lowest in ωB97M-V, unless all three other functionals put another lower. PBE0, and r²SCAN more so, tend to spread a hole or an extra electron too widely, which makes such ions too stable. An anion counts only if it holds its electron, in ωB97M-V and at its own structure, since the energy of one that doesn't depends on the basis.", "CCSD(T)": "On BHandHLYP's determinant of the same state, in x2c-QZVPPall with diffuse s to f functions (on H, x2c-TZVPPall with diffuse s and p). The empty orbitals are cut to the natural ones with fillings over about 10⁻⁴, and MP2 adds the rest. The valence is correlated, with the outer core of groups 1 to 12 and the filled d shell of groups 13 and 14. It isn't extrapolated to a complete basis.", "shared_terms": "Every method's value includes the same spin–orbit shift, from two-component X2C with Boettger's screening, in a split-valence basis, with 30% exact and 70% non-collinear Slater exchange, whose spin part is scaled where a transition metal's spin would otherwise change. In tests that scaling itself lowered a state by up to 0.14 eV (2% of an ionisation energy), and which states had it isn't recorded. The shift can also miss much of a degenerate level's lowering, which matters most in small radicals of heavy metals. Adiabatic values and thresholds are for 0 K, with the same unscaled zero-point energies. Vertical ones have none. An affinity is positive where the anion lies below the neutral."}, "checks_against_measurements": ["On 24 measured vertical ionisation energies of transition metals' compounds (d⁰ and d¹⁰ halides and oxides, metallocenes and two carbonyls), ωB97M-V is off by a mean of 0.22 eV (2.3%), which passes the limit of 5% that was set beforehand, as do its trends. It had no case like this one, so this counts as unchecked.", "On 23 measured adiabatic ionisation energies of transition metals' compounds (small oxides, carbonyls, Cp compounds and three monofluorides), ωB97M-V is off by a mean of 0.22 eV (2.9%), which passes the limit of 5% that was set beforehand, as do its trends. It had no case like this one, so this counts as unchecked.", "On 36 measured adiabatic electron affinities of transition metals' compounds (mostly oxides and carbonyls, with only two halides), ωB97M-V is off by a mean of 0.20 eV (9.8%), which passes the limit of 12% that was set beforehand, as do its trends. It had no case like this one, so this counts as unchecked.", "On 14 measured vertical detachment energies (two thirds of them of metal halides' closed-shell anions), ωB97M-V is off by a mean of 0.13 eV (2.7%), but that is too few to judge. It gave no value for 1 more. Its mean signed error is -2.0%, and its largest is 0.22 eV. Its differences between related molecules are 17% off, and 5 of the 5 that are clearly not zero have the right sign. The other methods' mean errors are PBE0-D3(BJ) 11.1% on 14, r²SCAN-D4 15.0% on 14, B2GP-PLYP-D3(BJ) 5.4% on 14, CCSD(T) 1.2% on 14.", "On 16 measured thresholds of dissociative ionisation (of halomethanes, three hydrides and three carbonyls), ωB97M-V is off by a mean of 0.25 eV (2.1%), which passes the limit of 3% that was set beforehand, as do its trends. It had no case like this one, so this counts as unchecked.", "Vertical affinities and the other thresholds have no check of their own."], "check_of_the_search": "120 of these molecules, of up to 25 atoms, were drawn at random and calculated again from other starts, with twice the search. Of 63 main-group ones, 59 kept their ionisation energies and adiabatic affinity within 0.05 eV (about 0.5% of an ionisation energy), and in 1 a value changed by over 0.2 eV or only one search found the ion. Of 57 with a transition metal, 54 kept their ionisation energies and adiabatic affinity within 0.05 eV (about 0.5% of an ionisation energy), and in none a value changed by over 0.2 eV or only one search found the ion.", "check_in_a_second_code": "Psi4 1.11 repeated ωB97M-V's single points for 56 small molecules drawn at random, from its own first guess and with no search for the electronic state. Of 99 adiabatic ionisation energies and affinities, 88 agree within 0.02 eV (about 0.2% of an ionisation energy, or 1% of an affinity), and 9 differ by over 0.1 eV. In 8 of those Psi4's total energies are the higher, as they would be if it stopped in a higher state. The median difference is 0.3 meV. ", "doubts": ["Some of these results are doubtful; see the notes after them."], "ionisation": {"vertical_ionisation_energy": {"eV": {"ωB97M-V": 10.66, "PBE0-D3(BJ)": 10.31, "r²SCAN-D4": 9.89, "B2GP-PLYP-D3(BJ)": 11.31, "CCSD(T)": 10.26}, "agreement": "They agree on its sign, and span 1.42 eV (13% of ωB97M-V's).", "of_which_eV": {"spin–orbit": 0.0}}, "adiabatic_ionisation_energy": {"eV": {"ωB97M-V": 10.45, "PBE0-D3(BJ)": 10.1, "r²SCAN-D4": 9.74, "B2GP-PLYP-D3(BJ)": 11.02, "CCSD(T)": 10.16}, "agreement": "They agree on its sign, and span 1.28 eV (12% of ωB97M-V's).", "of_which_eV": {"zero-point": 0.01, "spin–orbit": 0.0}}, "the_ion's_relaxation_from_the_neutral's_structure_in_ωB97M-V_eV": -0.23, "the_orbital_that_is_emptied_in_ωB97M-V": {"percent_on": {"Ru 4d": 45, "Cl 3p": 36, "O 2p": 18}, "rms_radius_Å": 1.7, "without_that_electron_it_is_a": "doublet"}}, "attachment": {"vertical_electron_affinity": {"eV": {"ωB97M-V": 3.21, "PBE0-D3(BJ)": 3.06, "r²SCAN-D4": 2.76, "B2GP-PLYP-D3(BJ)": 2.47, "CCSD(T)": 2.78}, "agreement": "They agree on its sign, and span 0.74 eV (23% of ωB97M-V's).", "of_which_eV": {"spin–orbit": 0.01}}, "adiabatic_electron_affinity": {"eV": {"ωB97M-V": 3.67, "PBE0-D3(BJ)": 3.51, "r²SCAN-D4": 3.33, "B2GP-PLYP-D3(BJ)": 3.01, "CCSD(T)": 3.35}, "agreement": "They agree on its sign, and span 0.66 eV (18% of ωB97M-V's).", "of_which_eV": {"zero-point": 0.05, "spin–orbit": 0.01}}, "anion's_vertical_detachment_energy": {"eV": {"ωB97M-V": 3.92, "PBE0-D3(BJ)": 3.74, "r²SCAN-D4": 3.4, "B2GP-PLYP-D3(BJ)": 2.94, "CCSD(T)": 3.38}, "agreement": "They agree on its sign, and span 0.98 eV (25% of ωB97M-V's).", "of_which_eV": {"spin–orbit": 0.0}}, "the_ion's_relaxation_from_the_neutral's_structure_in_ωB97M-V_eV": -0.41, "the_extra_electron's_orbital_in_the_relaxed_anion_in_ωB97M-V": {"percent_on": {"O 2p": 47, "Ru 4d": 46, "Cl 3p": 5}, "rms_radius_Å": 1.5, "without_that_electron_it_is_a": "singlet"}}, "breaking": {"a_threshold_is": "The least energy that an electron has to bring, for two parts at rest in their lowest forms. An ion can appear later than that, since no barrier or rate of breaking is calculated, and attachment happens only at the molecule's resonances, which aren't calculated either. A negative threshold means that the step gives out energy. To break a bond into neutrals or an ion pair, an electron usually has to excite the molecule first, which can take several eV more than the energy given. Only the breaks that are listed were calculated, and another, such as one within a ligand or the loss of H2 or HX, may need less.", "breaks": [{"parts": [{"species": "RuOCl2", "name": "dichlorooxoruthenium", "spins": {"RuOCl2": "singlet", "RuOCl2⁺": "doublet", "RuOCl2⁻": "doublet"}, "in_ωB97M-V_eV": {"adiabatic ionisation energy": 9.99, "adiabatic electron affinity": 3.11}}, {"species": "O", "name": "oxygen atom", "spins": {"O": "triplet", "O⁺": "quartet", "O⁻": "doublet"}, "in_ωB97M-V_eV": {"adiabatic ionisation energy": 13.79, "adiabatic electron affinity": 1.47}}], "thresholds": [{"bond dissociation energy at 0 K": "RuO2Cl2 → RuOCl2 + O", "eV": {"ωB97M-V": 3.38, "PBE0-D3(BJ)": 3.6, "r²SCAN-D4": 4.24, "B2GP-PLYP-D3(BJ)": 4.15, "CCSD(T)": 3.92}, "agreement": "They agree on its sign, and span 0.86 eV (25% of ωB97M-V's).", "of_which_eV": {"zero-point": -0.11, "spin–orbit": -0.02}}, {"dissociative ionisation": "e⁻ + RuO2Cl2 → RuOCl2⁺ + O + 2 e⁻", "eV": {"ωB97M-V": 13.37, "PBE0-D3(BJ)": 13.36, "r²SCAN-D4": 13.7, "B2GP-PLYP-D3(BJ)": 14.12, "CCSD(T)": 13.69}, "agreement": "They agree on its sign, and span 0.76 eV (6% of ωB97M-V's).", "of_which_eV": {"zero-point": -0.09, "spin–orbit": -0.02}, "dissociation_energy_of_RuO2Cl2⁺_into_these_in_ωB97M-V_eV": 2.93}, {"dissociative ionisation": "e⁻ + RuO2Cl2 → RuOCl2 + O⁺ + 2 e⁻", "eV": {"ωB97M-V": 17.17, "PBE0-D3(BJ)": 17.43, "r²SCAN-D4": 17.93, "B2GP-PLYP-D3(BJ)": 17.8, "CCSD(T)": 17.42}, "agreement": "They agree on its sign, and span 0.76 eV (4% of ωB97M-V's).", "of_which_eV": {"zero-point": -0.11, "spin–orbit": -0.02}, "dissociation_energy_of_RuO2Cl2⁺_into_these_in_ωB97M-V_eV": 6.72}, {"dissociative attachment": "e⁻ + RuO2Cl2 → RuOCl2⁻ + O", "eV": {"ωB97M-V": 0.27, "PBE0-D3(BJ)": 0.65, "r²SCAN-D4": 1.45, "B2GP-PLYP-D3(BJ)": 1.38, "CCSD(T)": 0.94}, "agreement": "They agree on its sign, and span 1.18 eV (437% of ωB97M-V's).", "of_which_eV": {"zero-point": -0.12, "spin–orbit": 0.0}, "dissociation_energy_of_RuO2Cl2⁻_into_these_in_ωB97M-V_eV": 3.94}, {"dissociative attachment": "e⁻ + RuO2Cl2 → RuOCl2 + O⁻", "eV": {"ωB97M-V": 1.91, "PBE0-D3(BJ)": 2.24, "r²SCAN-D4": 2.75, "B2GP-PLYP-D3(BJ)": 2.77, "CCSD(T)": 2.53}, "agreement": "They agree on its sign, and span 0.86 eV (45% of ωB97M-V's).", "of_which_eV": {"zero-point": -0.11, "spin–orbit": -0.02}, "dissociation_energy_of_RuO2Cl2⁻_into_these_in_ωB97M-V_eV": 5.58}, {"ion pair": "e⁻ + RuO2Cl2 → RuOCl2⁺ + O⁻ + e⁻", "eV": {"ωB97M-V": 11.9, "PBE0-D3(BJ)": 11.99, "r²SCAN-D4": 12.21, "B2GP-PLYP-D3(BJ)": 12.75, "CCSD(T)": 12.3}, "agreement": "They agree on its sign, and span 0.85 eV (7% of ωB97M-V's).", "of_which_eV": {"zero-point": -0.09, "spin–orbit": -0.02}}]}, {"parts": [{"species": "RuO2Cl", "name": "chlorodioxoruthenium", "spins": {"RuO2Cl": "doublet"}, "notes": ["Its ions weren't calculated here."]}, {"species": "Cl", "name": "chlorine atom", "spins": {"Cl": "doublet", "Cl⁺": "triplet", "Cl⁻": "singlet"}, "in_ωB97M-V_eV": {"adiabatic ionisation energy": 12.99, "adiabatic electron affinity": 3.59}}], "thresholds": [{"bond dissociation energy at 0 K": "RuO2Cl2 → RuO2Cl + Cl", "eV": {"ωB97M-V": 2.26, "PBE0-D3(BJ)": 2.36, "r²SCAN-D4": 2.54, "B2GP-PLYP-D3(BJ)": 2.49, "CCSD(T)": 2.3}, "agreement": "They agree on its sign, and span 0.28 eV (12% of ωB97M-V's).", "of_which_eV": {"zero-point": -0.06, "spin–orbit": -0.05}}, {"dissociative ionisation": "e⁻ + RuO2Cl2 → RuO2Cl + Cl⁺ + 2 e⁻", "eV": {"ωB97M-V": 15.24, "PBE0-D3(BJ)": 15.34, "r²SCAN-D4": 15.57, "B2GP-PLYP-D3(BJ)": 15.37, "CCSD(T)": 15.2}, "agreement": "They agree on its sign, and span 0.37 eV (2% of ωB97M-V's).", "of_which_eV": {"zero-point": -0.06, "spin–orbit": -0.02}, "dissociation_energy_of_RuO2Cl2⁺_into_these_in_ωB97M-V_eV": 4.8}, {"dissociative attachment": "e⁻ + RuO2Cl2 → RuO2Cl + Cl⁻", "eV": {"ωB97M-V": -1.33, "PBE0-D3(BJ)": -1.16, "r²SCAN-D4": -1.03, "B2GP-PLYP-D3(BJ)": -1.02, "CCSD(T)": -1.22}, "agreement": "They agree on its sign, and span 0.31 eV (23% of ωB97M-V's).", "of_which_eV": {"zero-point": -0.06, "spin–orbit": -0.01}, "dissociation_energy_of_RuO2Cl2⁻_into_these_in_ωB97M-V_eV": 2.34}]}], "notes": ["Some or all of the channels that give an ion of RuO2Cl are missing here, and they may need much less than those given."]}, "structures": [{"species": "RuO2Cl2", "spin": "singlet", "spins_relaxed": ["singlet", "triplet"], "electronic_energies_of_other_low_spins_over_this_one_eV": {"triplet": {"ωB97M-V": 0.41, "PBE0-D3(BJ)": 0.23, "r²SCAN-D4": 0.13, "B2GP-PLYP-D3(BJ)": 0.8}}, "starts_relaxed": {"by the learned potential": 22, "by DFT": 10}, "in_ωB97X-D3(BJ)": {"parts": [{"part": "Ru", "count": 1, "Hirshfeld_charge_e": 0.78}, {"part": "O", "count": 2, "distances_Å": {"Ru–O": 1.639}, "Hirshfeld_charge_e": -0.24}, {"part": "Cl", "count": 2, "distances_Å": {"Ru–Cl": 2.213}, "Hirshfeld_charge_e": -0.15}], "angles_degrees": {"Cl–Ru–Cl": [91], "Cl–Ru–O": [108], "O–Ru–O": [128]}, "zero_point_energy_eV": 0.254, "harmonic_wavenumbers_cm⁻¹": "147 181 208 212 330 440 453 1043 1081", "atoms_Å": "Ru 0.000 0.000 0.000; O 0.418 -1.425 -0.694; O 0.739 1.456 -0.144; Cl -0.339 -0.372 2.154; Cl -2.164 0.304 -0.343"}}, {"species": "RuO2Cl2⁺", "spin": "doublet", "⟨S²⟩_in_ωB97M-V": 0.76, "starts_relaxed": {"by the learned potential": 22, "by DFT": 10}, "in_ωB97X-D3(BJ)": {"parts": [{"part": "Ru", "count": 1, "Hirshfeld_charge_e": 0.98, "Hirshfeld_spin": 0.51}, {"part": "O", "count": 2, "distances_Å": {"Ru–O": 1.625}, "Hirshfeld_charge_e": -0.09, "Hirshfeld_spin": 0.09}, {"part": "Cl", "count": 2, "distances_Å": {"Ru–Cl": 2.142}, "Hirshfeld_charge_e": 0.1, "Hirshfeld_spin": 0.16}], "angles_degrees": {"Cl–Ru–Cl": [101], "Cl–Ru–O": [109], "O–Ru–O": [120]}, "zero_point_energy_eV": 0.266, "harmonic_wavenumbers_cm⁻¹": "148 216 218 233 338 479 485 1074 1104", "atoms_Å": "Ru 0.000 0.000 0.000; O 0.472 -1.361 -0.752; O 0.789 1.391 -0.287; Cl -0.010 -0.355 2.113; Cl -2.084 0.307 -0.391"}}, {"species": "RuO2Cl2⁻", "spin": "doublet", "⟨S²⟩_in_ωB97M-V": 0.78, "spins_relaxed": ["doublet", "quartet"], "electronic_energies_of_other_low_spins_over_this_one_eV": {"quartet": {"ωB97M-V": 0.29, "PBE0-D3(BJ)": 0.19, "r²SCAN-D4": 0.15, "B2GP-PLYP-D3(BJ)": 0.21}}, "starts_relaxed": {"by the learned potential": 26, "by DFT": 17}, "in_ωB97X-D3(BJ)": {"parts": [{"part": "Ru", "count": 1, "Hirshfeld_charge_e": 0.55, "Hirshfeld_spin": 0.46}, {"part": "O", "count": 2, "distances_Å": {"Ru–O": 1.694}, "Hirshfeld_charge_e": -0.42, "Hirshfeld_spin": 0.29}, {"part": "Cl", "count": 2, "distances_Å": {"Ru–Cl": 2.28}, "Hirshfeld_charge_e": -0.35, "Hirshfeld_spin": -0.01}], "angles_degrees": {"Cl–Ru–Cl": [92], "Cl–Ru–O": [110, 111], "O–Ru–O": [119]}, "zero_point_energy_eV": 0.207, "harmonic_wavenumbers_cm⁻¹": "66 126 132 139 295 380 411 800 989", "atoms_Å": "Ru 0.000 0.000 0.000; O 0.516 -1.404 -0.795; O 0.838 1.450 -0.245; Cl -0.272 -0.407 2.227; Cl -2.237 0.306 -0.310"}}], "notes_on_the_results": {"doubts": ["ωB97M-V is 0.67 eV from CCSD(T) for e⁻ + RuO2Cl2 → RuOCl2⁻ + O (and over 0.35 eV for the vertical ionisation energy, the vertical electron affinity, the anion's vertical detachment energy and 3 more thresholds), so the main value is unsure.", "CCSD(T) is unsure, since its triples move it by 1.07 eV for e⁻ + RuO2Cl2 → RuOCl2⁻ + O (and over 0.6 eV for 3 more thresholds).", "The double hybrid lies 0.66 eV outside the other functionals' range for the vertical ionisation energy. Either side may be wrong, as where one determinant describes a species badly.", "In the reference determinant of B2GP-PLYP-D3(BJ), RuO2Cl2⁺ is a mixture of spins (⟨S²⟩ is 1.36, against 0.75 for a pure doublet), which makes B2GP-PLYP-D3(BJ) less sure.", "The methods disagree on the spin of RuOCl2: the triplet is lower in r²SCAN-D4, by up to 0.03 eV. The relaxed RuOCl2 is taken as the singlet in every method.", "In the reference determinant of CCSD(T), RuOCl2 is a mixture of spins (⟨S²⟩ is 0.45, against 0.00 for a pure singlet), which makes CCSD(T) less sure.", "In the reference determinant of B2GP-PLYP-D3(BJ), RuOCl2⁺ is a mixture of spins (⟨S²⟩ is 0.97, against 0.75 for a pure doublet), which makes B2GP-PLYP-D3(BJ) less sure.", "In the reference determinant of B2GP-PLYP-D3(BJ), RuO2Cl2⁺ at the neutral's structure is a mixture of spins (⟨S²⟩ is 1.46, against 0.75 for a pure doublet), which makes B2GP-PLYP-D3(BJ) less sure."]}, "run_times": ["search over shapes, conformers and spins, with the learned potential OrbMol-v2, 3 runs (4 to 5 atoms): 15 to 26 s each on 4 vCPUs (AMD EPYC).", "ωB97X-D3(BJ) relaxations of a neutral species, with its vibrations, and its single points in four functionals and with spin–orbit coupling, and its ions at that structure, its Hartree–Fock orbitals and its dipole in small fields, in PySCF, 4 runs (1 to 5 atoms): 20 to 1,157 s each on 4 vCPUs (AMD EPYC, Intel Xeon).", "CCSD(T) in a quadruple-zeta basis, in PySCF, 13 runs (4 to 5 atoms): 315 to 2,507 s each on 16 vCPUs (AMD EPYC, Intel Xeon).", "search over the ions' shapes, conformers and spins, with the learned potential OrbMol-v2, 2 runs (4 to 5 atoms): 20 to 30 s each on 4 vCPUs (AMD EPYC).", "ωB97X-D3(BJ) relaxations of a cation, with its vibrations, and its single points in four functionals and with spin–orbit coupling, in PySCF, 4 runs (1 to 5 atoms): 7 to 1,177 s each on 4 vCPUs (AMD EPYC).", "ωB97X-D3(BJ) relaxations of an anion, with its vibrations, and its single points in four functionals and with spin–orbit coupling, in PySCF, 4 runs (1 to 5 atoms): 10 to 1,331 s each on 4 vCPUs (AMD EPYC).", "CCSD(T) in a quadruple-zeta basis, in PySCF, 6 runs (1 atoms): 5 to 10 s each on 4 vCPUs (AMD EPYC).", "ωB97X-D3(BJ) relaxations of a neutral species, with its vibrations, and its single points in four functionals and with spin–orbit coupling, in PySCF (4 atoms): 505 s on 4 vCPUs (Intel Xeon).", "a repeat of a neutral's Hartree–Fock orbitals, in PySCF (5 atoms): 11 s on 16 vCPUs (AMD EPYC)."]}